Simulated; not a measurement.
{"formula": "Na2Al2O(BO3)2", "space_group": "Cc", "property": "effective masses", "method": {"name": "r²SCAN without spin–orbit coupling or phonons, as the bare bands' conductivity masses, averaged over each edge's carriers at 300 K", "program": "The DFT code and BoltzTraP2 26.3.1", "known_error": "We have no test on bands as narrow as its holes', whose masses depend strongly on the functional, and whose real carriers often hop as small polarons, while in our tests the electrons' masses of 12 semiconductors were 8% off HSE06's."}, "notes": ["A carrier's mass is the harmonic mean over directions.", "The distance to the next band is the least at one k-point, among the states within 0.1 eV of the edge.", "Coordinates of k are in the reciprocal axes of the conventional cell.", "The remaining notes are on the crystal's structure and ground state.", "The gap in r²SCAN is typically 20 to 30% too narrow, by our tests."], "values": {"electron_mass_mₑ": 0.53, "electron_masses_by_direction_mₑ": {"along c": 0.49, "along a": 0.55, "along b": 0.55}, "electron_density_of_states_mass_mₑ": 0.52, "effective_density_of_conduction_states_at_300_K_per_cm3": 9.5e+18, "conduction_bottom_at": "Γ", "distance_to_the_next_conduction_band_eV": 0.59, "hole_mass_mₑ": 11, "hole_masses_by_direction_mₑ": {"at 22° from a": 8.1, "along b": 12, "at 5° from [101]": 14}, "hole_density_of_states_mass_mₑ": 13, "effective_density_of_valence_states_at_300_K_per_cm3": 1.1e+21, "valence_top_at": "near k = (0.3, 1, 0.38)", "distance_to_the_next_valence_band_eV": 0.0}, "structure": {"cell": {"a": 4.797, "b": 8.293, "c": 15.072, "beta": 90.76}, "sites": [["Na", "4a", 0, 0.0069, 0], ["Na", "4a", 0.0242, 0.0079, 0.2491], ["Al", "4a", 0.0011, 0.3162, 0.3598], ["Al", "4a", 0.4711, 0.1555, 0.6385], ["B", "4a", 0.0269, 0.3498, 0.8942], ["B", "4a", 0.4838, 0.1909, 0.1034], ["O", "4a", 0.1546, 0.4979, 0.8863], ["O", "4a", 0.19, 0.2197, 0.9172], ["O", "4a", 0.2453, 0.1614, 0.3791], ["O", "4a", 0.2579, 0.2927, 0.5798], ["O", "4a", 0.3285, 0.3284, 0.1171], ["O", "4a", 0.3621, 0.0425, 0.1137], ["O", "4a", 0.4064, 0.1927, 0.749]], "relaxed_in": "r²SCAN", "starting_structure": "a calculated one from the Alexandria database"}, "ground_state": {"method": "r²SCAN", "program": "dft", "energy_above_hull_meV_per_atom": 7, "magnetic_order": "none"}, "run_times": {"this_property": ["r²SCAN single point with band energies, 6 runs (26 atoms, 32 k-points): from 18 s (bands at 60 k-points) to 2.7 min (bands at 301 k-points) on 16 vCPUs (Intel Xeon), summing to 6.0 min.", "r²SCAN single point with band energies (26 atoms, 32 k-points, bands at 1 k-point): 18 s on 4 vCPUs (Intel Xeon).", "BoltzTraP2, band interpolation and Boltzmann transport (26 atoms, 8 bands, 601 irreducible k-points): 23 s on 4 vCPUs (AMD EPYC).", "Together these used 98 vCPU-minutes."]}}